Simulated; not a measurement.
{"material": "amorphous SiO₂/largely crystalline HfO₂ with an oxide layer of 75% P and 25% Ga", "family": "dipole layers between amorphous silica and largely crystalline hafnia", "design": {"dopant": "P", "codopant": "Ga", "share": 25}, "added_cations_1e14_per_cm2": {"Ga": 1.81, "P": 5.44}, "method": "Learned potentials made this structure. NEP89 quenched the two films, and PET-MAD relaxed them, and then, with every mass set to 25 u, melted the middle of the stack at 5000 K, held it at 3200 K for 4.5 ps, cooled it to 1400 K in 9 ps and then to 100 K, and relaxed it. r²SCAN at 500 eV (PAW, Γ point, dipole correction) then relaxed it for up to 12 steps, towards 0.12 eV/Å. Atoms tagged 0 stayed where the potentials put them, and those tagged 2 moved as one body. The undoped stacks' and crystalline oxides' values were calculated beforehand in the DFT code, with the same PAW files. A threshold shift is the vacuum step of a blank, which is the same stack with a layer of HfO₂, less this stack's. In trials with P alone, no chain of bonds joined the silica to the hafnia in 3 of 16 cells. The shift of such a cell is that of two separate faces with the oxide between them, and not of a bonded gate stack.", "check_against_measurements": "This method missed its check: for six elements, differences between mean shifts were 0.32 V off, where 0.25 was allowed and predicting no change gives 0.44. That supports a large change's direction, and not its size. The other quantities are unchecked. No measured shift was compared for Ga. No measured shift was compared for P.", "limits": "There is no silicon channel, gate metal or fixed charge, and the layer was put at the interface by hand. The potentials have no explicit long-range electrostatics. PET-MAD's energies favour large dipoles more than r²SCAN's do, so it probably exaggerates differences between layers. The slab's free faces can set its gap. The melt's height is fixed by an assumed volume for each oxide, which the added thickness mostly repeats.", "note": "This is one small glass. Its step scatters from glass to glass by 0.6 to 1.2 V, depending on the layer, so only the mean of many is a prediction. A state's shares are as the DFT code divides it among the atoms, and another division would give other shares.", "zero_of_the_shifts": "The blank only adds HfO₂ to HfO₂, which should shift nothing, yet its vacuum step lies 0.26 ± 0.05 V from that of the stack with no layer, for an unknown cause. So the zero of these shifts is unsure by about that much, and those from the blank were mostly more negative than the measured ones.", "threshold_shift_of_all_cells_V": {"mean": -0.287, "standard_error": 0.1, "cells": 124, "mean_from_the_stack_with_no_layer": -0.021}, "r2SCAN": {"vacuum_step_hafnia_less_silica_eV": -0.32, "slab_gap_eV": 4.127, "highest_filled_state_shares": {"Si": 0.0, "O": 0.95, "Hf": 0.05, "P": 0.0, "Ga": 0.0}, "lowest_empty_state_shares": {"Si": 0.11, "O": 0.6, "Hf": 0.05, "P": 0.06, "Ga": 0.18}, "threshold_shift_V": -1.285, "largest_force_left_eV_per_angstrom": 0.116, "dopants": {"Ga": {"effective_coordination_number": 4.69, "oxygen_bond_angstrom": 1.92, "share_of_its_oxygens_on_Si": 0.0, "share_of_its_oxygens_on_Hf": 0.7}, "P": {"effective_coordination_number": 3.92, "oxygen_bond_angstrom": 1.539, "share_of_its_oxygens_on_Si": 0.33, "share_of_its_oxygens_on_Hf": 0.54}}, "Si_O_Si_bridges": 42, "oxygens_on_one_Si": 12, "O_O_bonds": 0}, "structure_from_the_learned_potentials": {"cell_angstrom": [10.5, 10.5, 30.0], "elements": "Si Si O O Si O O Si O Si Si Si O O O O Si Si O O O O Si O O O O O Si O Si O O O O O Si O Si O Si O O O O O O O O O Si O Si Si Si Si O Si O O O O O Si Si O O O O O O Si O Hf O Hf O O O O O O O O O Hf O Hf Hf O O O O O O Hf Hf O Hf Hf O O O O O O Hf Hf O Hf Hf Hf O O Hf O Hf O O Hf O Hf O O Hf Hf O Hf O O O O O O Hf O O O O Hf O Hf O O O O O O O P O O O O O Ga O O O O P P O O Ga P P O O P", "tags": "01100001000110100010110101011010010101101011100000010111000111101101010122212111112121121221121211112112222111212221222222221211222111221122111111111111111111111111111111", "positions_angstrom": [[4.136, 7.156, 6.373], [7.408, 9.191, 11.676], [7.647, 2.528, 11.024], [8.192, 3.64, 8.691], [0.783, 10.255, 6.025], [3.46, 0.611, 9.057], [5.888, 6.121, 8.591], [3.893, 6.497, 11.718], [10.328, 5.417, 7.97], [1.398, 2.364, 6.518], [1.23, 7.497, 5.944], [4.501, 6.476, 14.744], [8.75, 9.676, 10.914], [1.045, 3.868, 6.094], [2.952, 2.704, 10.362], [9.166, 0.664, 8.89], [3.33, 0.616, 7.449], [4.938, 7.411, 8.988], [4.656, 6.225, 13.116], [4.761, 0.127, 6.91], [7.438, 3.294, 15.967], [0.728, 5.304, 12.151], [5.347, 4.935, 7.569], [2.642, 0.619, 11.968], [4.253, 4.158, 8.478], [6.129, 6.594, 15.169], [7.31, 9.97, 7.126], [1.287, 6.526, 9.923], [9.214, 8.089, 10.81], [4.71, 5.647, 6.254], [8.674, 3.511, 10.215], [0.608, 2.029, 7.899], [0.932, 1.259, 5.389], [1.069, 0.67, 10.06], [3.703, 7.352, 7.932], [3.43, 5.165, 10.913], [5.804, 9.42, 7.194], [5.371, 3.616, 11.004], [9.682, 4.86, 12.418], [8.168, 1.87, 6.744], [10.466, 1.52, 9.27], [9.794, 10.191, 6.621], [5.533, 1.376, 12.227], [5.834, 9.612, 11.326], [2.529, 7.277, 12.114], [0.265, 6.257, 5.5], [1.03, 7.616, 7.573], [5.348, 8.243, 6.126], [2.071, 10.156, 7.043], [5.714, 8.797, 8.698], [7.937, 3.423, 7.118], [10.114, 2.798, 10.158], [8.584, 0.428, 7.368], [2.584, 1.129, 10.371], [4.017, 3.901, 10.113], [1.153, 6.72, 11.527], [6.418, 3.913, 6.941], [10.377, 4.962, 6.407], [2.784, 7.264, 5.516], [4.658, 7.354, 10.575], [10.472, 7.809, 11.755], [8.827, 4.939, 11.0], [9.19, 5.674, 13.686], [0.256, 6.779, 8.738], [6.362, 2.77, 11.94], [7.775, 7.619, 11.528], [2.973, 2.084, 6.82], [9.458, 7.574, 9.311], [0.846, 8.879, 5.174], [3.688, 7.78, 15.14], [8.918, 4.305, 6.163], [10.052, 2.52, 14.02], [3.544, 0.345, 24.762], [10.164, 7.342, 23.299], [6.03, 2.093, 22.999], [8.635, 5.775, 20.65], [6.027, 5.592, 23.006], [6.98, 5.268, 19.638], [6.142, 1.332, 14.98], [6.987, 2.458, 20.118], [3.802, 5.315, 15.632], [2.025, 7.452, 17.69], [0.778, 9.091, 23.006], [10.378, 8.951, 19.188], [0.776, 5.593, 23.012], [2.126, 8.741, 15.946], [9.852, 5.988, 19.049], [2.251, 2.094, 24.391], [3.545, 9.26, 20.588], [8.792, 3.842, 24.767], [8.753, 2.098, 22.803], [9.658, 3.267, 12.659], [9.91, 0.329, 21.275], [3.506, 2.1, 22.807], [7.72, 0.018, 19.943], [10.163, 3.843, 23.296], [5.848, 0.752, 19.487], [3.985, 1.713, 19.443], [10.165, 5.632, 15.457], [8.913, 1.89, 20.385], [6.028, 9.092, 23.004], [1.996, 10.197, 19.553], [8.974, 3.174, 18.537], [3.504, 9.091, 22.81], [3.542, 3.842, 24.765], [8.75, 5.592, 22.81], [2.25, 5.591, 24.396], [2.871, 5.568, 17.377], [4.212, 6.239, 18.896], [8.942, 9.105, 20.74], [2.249, 9.091, 24.394], [0.28, 4.123, 18.855], [8.792, 0.345, 24.757], [8.791, 7.342, 24.769], [7.498, 9.091, 24.392], [9.96, 7.326, 21.223], [10.166, 0.343, 23.29], [6.351, 3.841, 24.817], [3.501, 5.592, 22.809], [7.5, 2.094, 24.387], [3.541, 7.342, 24.764], [4.916, 0.343, 23.292], [6.353, 0.344, 24.817], [1.101, 3.841, 24.823], [3.277, 5.948, 20.706], [7.498, 5.591, 24.394], [8.378, 6.128, 16.289], [7.015, 3.488, 18.186], [1.103, 0.344, 24.817], [1.101, 7.345, 24.826], [6.35, 7.343, 24.819], [2.174, 7.68, 20.61], [7.536, 7.634, 20.469], [4.819, 0.19, 21.239], [4.913, 3.842, 23.292], [8.752, 9.089, 22.809], [5.063, 9.176, 19.206], [4.728, 7.388, 21.142], [0.778, 2.094, 23.004], [4.913, 7.34, 23.293], [6.124, 1.786, 17.82], [5.928, 7.25, 19.299], [0.797, 7.178, 15.309], [9.732, 3.859, 20.919], [1.733, 2.844, 19.548], [1.873, 9.868, 14.09], [3.534, 3.758, 18.102], [8.614, 1.733, 14.428], [4.739, 9.949, 13.662], [0.712, 10.259, 18.686], [7.228, 10.064, 13.094], [10.498, 3.595, 15.084], [0.963, 9.998, 17.216], [1.746, 5.46, 19.499], [3.788, 3.928, 20.609], [0.88, 7.25, 19.259], [10.317, 0.973, 18.893], [6.784, 3.224, 13.473], [3.568, 10.14, 16.408], [6.225, 5.14, 17.188], [7.223, 2.399, 14.798], [6.88, 6.333, 16.509], [6.693, 7.549, 17.436], [3.134, 1.582, 14.226], [4.419, 0.588, 15.227], [2.1, 0.727, 13.481], [3.263, 3.024, 19.435], [0.946, 4.84, 17.094], [0.711, 1.455, 13.5], [5.74, 10.42, 12.68]]}, "structure_after_r2SCAN": {"cell_angstrom": [10.5, 10.5, 30.0], "elements": "Si Si O O Si O O Si O Si Si Si O O O O Si Si O O O O Si O O O O O Si O Si O O O O O Si O Si O Si O O O O O O O O O Si O Si Si Si Si O Si O O O O O Si Si O O O O O O Si O Hf O Hf O O O O O O O O O Hf O Hf Hf O O O O O O Hf Hf O Hf Hf O O O O O O Hf Hf O Hf Hf Hf O O Hf O Hf O O Hf O Hf O O Hf Hf O Hf O O O O O O Hf O O O O Hf O Hf O O O O O O O P O O O O O Ga O O O O P P O O Ga P P O O P", "tags": "01100001000110100010110101011010010101101011100000010111000111101101010122212111112121121221121211112112222111212221222222221211222111221122111111111111111111111111111111", "positions_angstrom": [[4.136, 7.156, 6.373], [7.372, 9.13, 11.68], [7.662, 2.499, 10.962], [8.192, 3.64, 8.691], [0.783, 10.255, 6.025], [3.46, 0.611, 9.057], [5.888, 6.121, 8.591], [3.874, 6.543, 11.698], [10.328, 5.417, 7.97], [1.398, 2.364, 6.518], [1.23, 7.497, 5.944], [4.622, 6.421, 14.706], [8.675, 9.642, 10.868], [1.045, 3.868, 6.094], [2.896, 2.74, 10.303], [9.166, 0.664, 8.89], [3.33, 0.616, 7.449], [4.938, 7.411, 8.988], [4.684, 6.388, 13.068], [4.761, 0.127, 6.91], [7.46, 3.472, 15.791], [0.735, 5.318, 12.117], [5.347, 4.935, 7.569], [2.694, 0.683, 11.939], [4.253, 4.158, 8.478], [6.243, 6.76, 14.974], [7.31, 9.97, 7.126], [1.292, 6.55, 9.917], [9.181, 8.071, 10.781], [4.71, 5.647, 6.254], [8.697, 3.505, 10.2], [0.608, 2.029, 7.899], [0.932, 1.259, 5.389], [1.073, 0.658, 10.052], [3.703, 7.352, 7.932], [3.463, 5.176, 10.928], [5.804, 9.42, 7.194], [5.357, 3.556, 10.946], [9.684, 4.874, 12.371], [8.168, 1.87, 6.744], [10.471, 1.511, 9.267], [9.794, 10.191, 6.621], [5.584, 1.332, 12.188], [5.798, 9.547, 11.365], [2.51, 7.31, 12.099], [0.265, 6.257, 5.5], [1.03, 7.616, 7.573], [5.348, 8.243, 6.126], [2.071, 10.156, 7.043], [5.714, 8.797, 8.698], [7.937, 3.423, 7.118], [10.14, 2.804, 10.135], [8.584, 0.428, 7.368], [2.58, 1.154, 10.351], [4.0, 3.907, 10.103], [1.136, 6.749, 11.52], [6.418, 3.913, 6.941], [10.377, 4.962, 6.407], [2.784, 7.264, 5.516], [4.619, 7.393, 10.55], [10.448, 7.832, 11.724], [8.84, 4.946, 10.948], [9.18, 5.724, 13.598], [0.256, 6.779, 8.738], [6.373, 2.736, 11.868], [7.758, 7.567, 11.51], [2.973, 2.084, 6.82], [9.443, 7.562, 9.284], [0.846, 8.879, 5.174], [3.724, 7.517, 15.507], [8.918, 4.305, 6.163], [10.096, 2.57, 13.967], [3.59, 0.59, 24.467], [10.21, 7.588, 23.004], [6.076, 2.338, 22.703], [8.653, 5.991, 20.376], [6.074, 5.838, 22.711], [6.974, 5.471, 19.45], [6.209, 1.397, 14.884], [7.008, 2.661, 19.872], [4.013, 5.112, 15.402], [1.929, 7.63, 17.548], [0.825, 9.336, 22.711], [10.408, 9.208, 18.922], [0.822, 5.839, 22.717], [2.156, 8.835, 15.886], [9.842, 6.162, 18.765], [2.297, 2.339, 24.095], [3.586, 9.487, 20.314], [8.838, 4.087, 24.472], [8.799, 2.344, 22.508], [9.669, 3.279, 12.593], [9.948, 0.558, 20.981], [3.552, 2.345, 22.511], [7.787, 0.253, 19.622], [10.21, 4.088, 23.0], [5.889, 0.944, 19.218], [4.053, 1.953, 19.159], [10.257, 5.758, 15.326], [8.939, 2.117, 20.126], [6.075, 9.337, 22.708], [2.057, 10.43, 19.244], [8.986, 3.402, 18.298], [3.55, 9.336, 22.515], [3.588, 4.088, 24.47], [8.796, 5.837, 22.515], [2.296, 5.837, 24.1], [2.975, 5.824, 17.04], [4.23, 6.487, 18.596], [8.967, 9.348, 20.448], [2.296, 9.336, 24.099], [0.34, 4.312, 18.637], [8.839, 0.591, 24.462], [8.837, 7.588, 24.474], [7.545, 9.336, 24.096], [10.04, 7.559, 20.89], [10.213, 0.588, 22.995], [6.397, 4.087, 24.521], [3.547, 5.837, 22.514], [7.547, 2.339, 24.092], [3.587, 7.587, 24.468], [4.963, 0.589, 22.997], [6.4, 0.59, 24.521], [1.147, 4.086, 24.527], [3.324, 6.169, 20.43], [7.545, 5.837, 24.098], [8.503, 6.394, 16.112], [7.026, 3.691, 17.983], [1.15, 0.589, 24.522], [1.147, 7.59, 24.531], [6.397, 7.588, 24.524], [2.24, 7.919, 20.372], [7.583, 7.851, 20.195], [4.861, 0.425, 20.948], [4.959, 4.088, 22.996], [8.799, 9.334, 22.513], [5.121, 9.392, 18.937], [4.785, 7.619, 20.85], [0.825, 2.34, 22.708], [4.96, 7.586, 22.998], [6.136, 1.99, 17.555], [5.965, 7.47, 19.035], [0.93, 7.246, 15.063], [9.782, 4.081, 20.656], [1.816, 3.066, 19.294], [1.933, 9.896, 13.997], [3.596, 4.029, 17.857], [8.651, 1.795, 14.377], [4.752, 9.969, 13.696], [0.754, 10.49, 18.418], [7.238, 10.009, 13.093], [10.542, 3.687, 14.979], [0.984, 10.209, 16.936], [1.712, 5.664, 19.38], [3.874, 4.165, 20.344], [0.838, 7.44, 19.149], [10.397, 1.233, 18.612], [6.814, 3.262, 13.358], [3.652, 10.144, 16.317], [6.352, 5.415, 17.02], [7.267, 2.486, 14.698], [7.011, 6.591, 16.323], [6.794, 7.838, 17.19], [3.17, 1.632, 14.198], [4.486, 0.707, 15.225], [2.146, 0.778, 13.448], [3.339, 3.267, 19.172], [1.057, 5.026, 16.885], [0.759, 1.5, 13.459], [5.752, 10.394, 12.7]]}, "run_times": ["melt and quench of 2 cells with the learned potential PET-MAD, 64 runs (170 atoms): 2,056 to 5,456 s each on 4 vCPUs (AMD EPYC, Intel Xeon).", "r²SCAN relaxation, 127 runs (170 atoms): 117 to 1,226 s each on 16 vCPUs (AMD EPYC, Intel Xeon).", "HSE06 single point, 4 runs (170 atoms): 515 to 1,251 s each on 16 vCPUs (AMD EPYC, Intel Xeon)."]}